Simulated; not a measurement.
{"formula": "Sr2CrPaS6", "space_group": "P2_1/c", "property": "magnetic ordering temperature, exchange couplings and magnons", "method": {"name": "r²SCAN fit to collinear orders' energies, with a classical Monte Carlo", "program": "The DFT code and UppASD 6.0.2", "known_error": "On insulators in our tests, it came within a quarter of the measured ordering temperature for 8 of 17, and was mostly too high."}, "notes": ["The couplings are from the energies of collinear orders, with the relaxed crystal held. 13 runs were made, in cells of up to 40 atoms. The k-meshes have 32 to 72 points.", "The magnons are from linear spin-wave theory without anisotropy.", "The Curie–Weiss temperature is much rougher than an ordering temperature, and can have the wrong sign where couplings compete.", "A coupling's neighbours are the number of such pairs that an atom of its first site has, on average.", "With the same couplings, quantum spins S would have mean-field and Curie–Weiss temperatures (S + 1)/S times as large as these classical ones.", "For Cr, Mn, Fe and Ni, r²SCAN's couplings are about 1.2 to 2.2 times too strong (judging by Alaei et al., arXiv:2504.15764). Classical spins order too low, which partly hides that in the temperature.", "The values leave out spin–orbit coupling.", "The remaining notes are on the crystal's structure and ground state.", "Few compounds of Pa have been made, so a missing competing phase is likelier than usual.", "r²SCAN can choose the wrong magnetic order, or give one to a crystal that really has none."], "caution": "The crystal's structure or ground state is in some doubt; see the notes after the results.", "values": {"neel_temperature_K": 17, "mean_field_temperature_K": 24, "curie_weiss_temperature_K": -37, "model_keeps_the_order": true, "magnon_bandwidth_meV": 5.6, "fastest_magnon_speed_km_per_s": 4.1, "slowest_magnon_speed_km_per_s": 1.7, "mean_spins_with_what_they_induce_μB": {"Cr": 3.0}, "chief_couplings": [{"pair": "Cr–Cr", "distance_Å": 6.77, "neighbours": 2, "spins": "parallel", "J_meV": -0.39}, {"pair": "Cr–Cr", "distance_Å": 6.88, "neighbours": 4, "spins": "opposed", "J_meV": -1.06}, {"pair": "Cr–Cr", "distance_Å": 6.94, "neighbours": 4, "spins": "opposed", "J_meV": -0.92}, {"pair": "Cr–Cr", "distance_Å": 7.07, "neighbours": 2, "spins": "parallel", "J_meV": -0.88}, {"pair": "Cr–Cr", "distance_Å": 9.75, "neighbours": 2, "spins": "parallel", "J_meV": 0.13}, {"pair": "Cr–Cr", "distance_Å": 9.79, "neighbours": 4, "spins": "parallel", "J_meV": 0.13}]}, "structure": {"cell": {"a": 6.774, "b": 7.073, "c": 11.797, "beta": 124.25}, "sites": [["Sr", "4e", 0.2254, 0.0706, 0.7468], ["Cr", "2a", 0, 0, 0], ["Pa", "2d", 0.5, 0, 0.5], ["S", "4e", 0.1431, 0.211, 0.4549], ["S", "4e", 0.2466, 0.692, 0.455], ["S", "4e", 0.327, 0.0162, 0.239]], "relaxed_in": "r²SCAN", "starting_structure": "a calculated one from the Alexandria database"}, "ground_state": {"method": "r²SCAN", "program": "dft", "energy_above_hull_meV_per_atom": 0, "magnetic_order": "antiferromagnetic"}, "notes_on_the_results": {"notes": ["They are fitted to E = −Σ J e·e over pairs of unit vectors, so a positive J favours parallel spins. There are 5 couplings, out to 9.8 Å, which take in those of longer bonds. The fit misses the energies by 0.04 meV per spin, where those energies span 7.9 meV per spin.", "All of one atom's couplings add up to: Cr +6.13 meV. In such a sum each counts as positive where it favours this order. In the model, parallel spins lie 7.9 meV per spin above this order, with the structure held.", "In the model this order is stable against every small turn, so no spiral, canting or other order lies lower.", "The remaining notes are on the crystal's structure and ground state.", "Without a U, the gap in r²SCAN of a compound with moments on an open d shell can be several times too narrow."]}, "run_times": {"this_property": ["r²SCAN single point, 13 runs (spin-polarised): from 2.4 min (20 atoms, 72 k-points) to 15 min (40 atoms, 32 k-points) on 4 vCPUs (Intel Xeon), summing to 87 min.", "UppASD, classical Heisenberg Monte Carlo temperature scan with the model's ground state and spin waves (2 spins and 18 couplings per cell, supercells of some thousands of spins): 21 s on 16 vCPUs (AMD EPYC).", "Together these used 5.9 vCPU-hours."]}}